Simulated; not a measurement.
{"formula": "CuGaTe2", "space_group": "I-42d", "property": "the elastic constants, and the bulk, shear and Young's moduli", "method": {"name": "small strains, starting from the crystal as relaxed in PBEsol", "program": "our DFT code", "run_in": "PBEsol", "as_run": ["Our DFT code strained the relaxed crystal, in PBEsol."], "in_general": "The cell is strained slightly along each independent direction, its atoms are relaxed, and the elastic constants are read from the stresses, in the ground state's own method and magnetic order. The moduli are Hill's means for a dense polycrystal at 0 K. They say how a perfect crystal gives at first, and nothing of when it yields or breaks. Our DFT code, VASP or ABINIT gives the forces and stresses, and our own scripts fit the constants to them. Outside our DFT code they also relax the atoms, and they correct VASP's stress for its cutoff."}, "notes": ["Our DFT code strained the relaxed crystal, in PBEsol."], "structure": {"cell": {"a": 5.984, "c": 11.953}, "sites": [["Cu", "4a", 0, 0, 0], ["Ga", "4b", 0, 0, 0.5], ["Te", "8d", 0.2354, 0.25, 0.125]], "relaxed_in": "PBEsol", "starting_structure": "a calculated one from the Materials Project"}, "values": {"bulk_modulus_in_GPa": 56, "shear_modulus_in_GPa": 27, "Young's_modulus_in_GPa": 69}, "notes_on_the_results": {"notes": ["Elastic constants in GPa (atoms relaxed under strains of about 1%, x along a and y in the plane of a and b): C₁₁ = 79.5, C₁₂ = 45.1, C₁₃ = 44.6, C₃₃ = 79.0, C₄₄ = 35.8, C₆₆ = 36.4.", "A polycrystal, by Hill's mean: bulk modulus 56.3 GPa, shear modulus 26.8 GPa, Young's modulus 69.4 GPa, Poisson's ratio 0.29."]}, "run_times": {"this_calculation": ["Our DFT code, PBEsol relaxation in a fixed cell for the elastic constants, 4 runs (8 atoms, 12×12×12 k-mesh): from 82 s (6 steps) to 2.2 min (5 steps) on 16 vCPUs (AMD EPYC), summing to 7.5 min."]}}